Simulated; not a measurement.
{"formula": "ScPtAl4", "space_group": "Cmcm", "property": "Bader charges", "method": {"name": "r²SCAN, with Bader's analysis of the density", "program": "our DFT code", "known_error": "In our tests on over 100 crystals, our DFT code's and VASP's mean charges of an element differed by 0.01 e in the median, and by about 0.3 e at most, in perchlorates, where our DFT code's match a calculation with all the electrons."}, "notes": ["Sites are numbered by element in the order of the structure's list, and are given only where an element's atoms differ by 0.05 e or more.", "A Bader charge is not an oxidation state: in a salt it's usually smaller, and in an alloy it also counts how the atoms share the space.", "Our own script averages the atoms' charges, and gives any maximum of the density on a bond between two like atoms of a non-metal or metalloid to those atoms.", "Electrons between the atoms, as in an electride, count as an atom's unless the density has a maximum there.", "The values leave out spin–orbit coupling."], "structure": {"cell": {"a": 4.078, "b": 15.115, "c": 6.766}, "sites": [["Sc", "4c", 0, 0.3779, 0.25], ["Pt", "4c", 0, 0.7274, 0.25], ["Al", "4a", 0, 0, 0], ["Al", "4c", 0, 0.5655, 0.25], ["Al", "8f", 0, 0.1802, 0.0508]], "relaxed_in": "r²SCAN", "starting_structure": "a calculated one from the Alexandria database"}, "values": {"mean_charges_e": {"Sc": 1.5, "Pt": -4.35, "Al": 0.71}, "charges_of_unlike_sites_e": {"Al1": -0.44, "Al2": 0.33, "Al3": 1.48}, "mean_basin_volumes_Å3": {"Sc": 12.4, "Pt": 35.6, "Al": 14.1}}, "ground_state": {"method": "r²SCAN", "program": "our DFT code", "energy_above_hull_meV_per_atom": 99, "magnetic_order": "none"}, "run_times": {"this_property": ["Our DFT code, r²SCAN single point with Bader charges (12 atoms, 480 k-points): 12 s on 16 vCPUs (AMD EPYC)."]}}